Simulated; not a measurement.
{"formula": "Cs2AgAmCl6", "space_group": "Fm-3m", "property": "altermagnetism and spin splitting", "method": {"name": "r²SCAN+rVV10", "program": "dft", "known_error": "Its classing of a given order agreed with a second analysis for all 137 antiferromagnets in our tests, so it is as sure as the calculated order and structure."}, "notes": ["These values belong to the calculated collinear order, which may well not be the real one, and another order would have others.", "In the calculated order, spins are opposed in half of the Am–Am pairs at 7.59 Å and in all at 10.74 Å. The real crystal's pattern can be another.", "The values leave out spin–orbit coupling.", "The remaining notes are on the crystal's structure and ground state.", "Nearly all the compounds of Am from which the hull is built are copies of like elements' compounds, so a missing competing phase is likelier than usual.", "A partly filled 5f shell has several states in r²SCAN, and a calculation can end in one that is up to 0.1 eV per atom above the lowest, with another gap and another ranking of the magnetic orders. In our tests against measurement, r²SCAN bound trivalent americium too weakly, by about 0.8 eV for each Am atom, and tetravalent by 0.4. So it can make americium divalent where it really isn't.", "The moments on americium are the spins alone, without the orbital moment. In trivalent americium, the usual kind, the orbital moment cancels the spin, so americium may really have no moment.", "r²SCAN puts the filled 5f levels of americium too high and the empty ones too low, so the real gap may be much wider than r²SCAN's, as it was by 1.5 to 2 eV in our tests of three dioxides.", "r²SCAN+rVV10 can choose the wrong magnetic order, or give one to a crystal that really has none."], "caution": "The crystal's structure or ground state is in some doubt; see the notes after the results.", "values": {"is_altermagnet": false, "largest_spin_moment_within_a_sphere_μB": 5.74}, "structure": {"cell": {"a": 10.739}, "sites": [["Cs", "8c", 0.25, 0.25, 0.25], ["Ag", "4a", 0, 0, 0], ["Am", "4b", 0.5, 0.5, 0.5], ["Cl", "24e", 0.2498, 0, 0]], "relaxed_in": "r²SCAN+rVV10", "starting_structure": "a guess, made by putting other elements into another crystal's structure, with its cell estimated from like compounds, by learned potentials and a fit to DFT's volumes"}, "ground_state": {"method": "r²SCAN+rVV10", "program": "dft", "energy_above_hull_meV_per_atom": 2, "magnetic_order": "antiferromagnetic", "kind_of_order_is_decided_in_this_method": false}, "notes_on_the_results": {"notes": ["It isn't an altermagnet, since a translation takes one spin's atoms to the other's, which makes the two spins' bands the same at every k-point. None of the orders that were searched is one.", "The remaining notes are on the crystal's structure and ground state.", "The magnetic order is undecided, since the lowest states are too close to rank with confidence. The spins lie 7.6 Å or more apart and hardly couple, so they would be paramagnetic at all but the lowest temperatures.", "A distortion to a lower symmetry strains the crystal by up to 1.0% and shifts atoms by up to 0.03 Å, which is averaged out in the structure that is given."]}}